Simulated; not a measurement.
{"subject": "A step of wet etching: the Si–C bond of Si(OSiH₃)₂(OH)–CH₃, attacked in water by OH⁻ with N(CH₃)₄⁺, with 3 further water molecules", "context": "The cluster is a free molecule that stands for one site of a low-k organosilicate, with no lattice to hold it. The etchant is met in concentrated TMAH. Clusters and etchants are crossed systematically, so this needn't be a workable etch, and one step's rate isn't a film's etch rate.", "cluster_smiles": "O[Si:1](O[SiH3])(O[SiH3])[CH3:2]", "etchant_smiles": "[OH-:3].C[N+](C)(C)C", "numbered_atoms": "1 is the centre, 2 leaves it, and 3 or an atom like it attacks. Protons on N, O, S and halogens are free to move, so the names are of the starting forms.", "total_charge": 0, "method": {"search": "A learned potential (OrbMol-v2), with a correction for the solvent that we fitted to DFT, searched at random for the complexes, intermediates and saddles, with protons passing directly or by way of the other molecules. It kept only paths on which the named etchant breaks the named bond, though a water may bind the centre too, and which leave the cluster's other bonds whole. So an attack by another of the molecules, on another bond or on a capping group may be faster. Most of that search ran on a quicker network that we taught to copy the potential, which then refined the lowest. All structures are closed shells, so no path by way of radicals, or of the solid's own electrons and holes, was searched.", "structures_and_vibrations": "B3LYP-D4 in PySCF, in a C-PCM continuum of water with SMD's radii (but at least 2 Å for metals), then converged the lowest candidates, followed each saddle downhill to both its ends by relaxations in short steps, and gave the vibrations, by differences of its forces. Its basis is def2-SVP on H to F, and def2-TZVP on heavier atoms without the main groups' f functions, with diffuse functions on N, chalcogens and halogens. Every structure, vibration and energy here is from DFT or beyond. ", "energies": "Final energies are single points by PySCF, in the def2-TZVPD basis with density fitting, in SMD's continuum of water at 25 °C, with SMD18's radii for Br and I and at least 2 Å for each metal. Elements past Kr have def2's scalar-relativistic core potentials, and there is no other relativity, no spin–orbit coupling and no counterpoise correction. The second continuum is C-PCM, with 1.2 times the van der Waals radii (1.32 Å for H, and at least 2.4 Å for metals) and no surface tensions. The values in a vacuum are on the same structures. There most ions with two or more negative charges don't bind their last electrons, which only the basis holds in. CCSD(T) is a composite estimate of its basis limit in a vacuum, with ωB97M-V's solvation energy added: Hartree–Fock in quadruple zeta, MP2's correlation extrapolated from triple and quadruple zeta (both by PySCF), and Psi4's DLPNO-CCSD(T) less its local MP2 in triple zeta, with its normal cut-offs, but for a tight one on pairs and looser ones on triples. The bases are jun-cc-pV(n+d)Z for H, B to F and Al to Cl, cc-pwCVnZ for the d block, and aug-cc-pwCVnZ less its highest diffuse shell for the heavier p block, with core potentials from Cu on. The d block's outer cores and the heavier p block's d shells are correlated, and other cores are frozen. On 14 small reactions of ours, the local approximation was 0.014 eV (0.6% of their mean size) from canonical CCSD(T) on average, and at most 0.04 eV (3%), and bound every complex a little too weakly.", "charges_and_bond_orders": "Charges, Wiberg's bond orders (both in intrinsic atomic orbitals) and frontier levels are ωB97M-V's in SMD. Atoms are numbered by their lines in that point's own structure, and angles are in degrees.", "free_energies": "A free energy adds to each method's energy the zero-point and thermal terms of a rigid rotor and harmonic oscillator, with Grimme's free-rotor entropy for soft modes, at 1 mol/L. Each state is the lowest arrangement that was found for it, with no symmetry number or entropy of conformers, so values are for one bond. Changes of conformer and of hydrogen bonds, the moves of protons away from an intermediate's centre or within the reactants' and products' complexes, and a metal's uptake of water are all taken to be fast.", "barriers_and_rates": "The barrier is the largest rise in free energy along the path, from the separate reactants, their complex, or any intermediate that is reached before that rise's top. B3LYP-D4, with estimated thermal terms, judges which minima off the path are so reached. But where such a minimum seemed deep enough to raise the barrier, and its way in lay within about 30 kJ/mol of that top, ωB97M-V at 25 °C settles it for all methods. Every method's barrier is along the path that is lowest by ωB97M-V, which needn't be its own lowest. Rates are Eyring's, with no tunnelling or recrossing. The continuum is that of pure water at 25 °C at every temperature, which is a rough stand-in for a hot or concentrated bath, and its own entropy is counted in the energy. Bringing molecules together costs a gas's entropy here, so a barrier from the separate reactants probably grows too fast with temperature, by roughly 15 kJ/mol in 100 K, and these rates give no reliable activation energy."}, "known_errors": "These calculations missed their check against measurements, in every method. On 31 measured rates of molecules in water, ωB97M-V's barriers are 13 kJ/mol (17%) off on average, which is over a hundredfold in rate. It orders 49 of 53 clearly different pairs of molecules' rates rightly, but its differences are about as far off as the measured ones are large. Against 19 etch rates of Si, Ge and their compounds, each taken as one site's barrier, it's 27 kJ/mol (30%) off, and orders only 16 of 21 clear pairs rightly, so it doesn't predict selectivities. Its 22 activation energies are 30 kJ/mol (51%) too low on average. No molecule tested an oxidation, fluoride's attack on Si, or any bond of Si or Ge but Si–O, and nothing tested HfO₂, ZrO₂, a low-k film or any III–V compound but AlN. Water's own path also runs in such a bath, so a barrier above water's doesn't mean that this etchant slows the step. In our own tests, three new searches in place of the one, with an earlier and less thorough way of following them up, moved 102 barriers by 4 kJ/mol (6%) on average, 13 of them by over 10, and by at most 26. Converging and vibrating the structures again in a triple-zeta basis on every atom moved 21 smaller cases' barriers by 1.2 kJ/mol (1.4%) on average, and by at most 4. The forces leave out the grid's response. Adding it, on a finer grid, moved 34 structures' free energies by 0.3 kJ/mol on average (0.4% of a typical barrier), and by at most 3.", "separate_reactants": {"about": "The zero of every level is the cluster alone at 1 mol/L, and the etchant together with its waters at 1 mol/L, each in the continuum. That leaves out the coming together of C₄H₁₂N⁺ and OH⁻ from a dilute bath, whose free energy is +6 kJ/mol by ωB97M-V at 1 mol/L, from three waters round each.", "cluster": {"centre": "Si2", "centre's_charge": 1.85, "centre's_neighbours": [{"atoms": "Si2–C1", "group": "CH₃, which leaves", "length_ang": 1.836, "bond_order": 0.81, "charge": -0.94}, {"atoms": "Si2–O3", "group": "OH", "length_ang": 1.646, "bond_order": 0.76, "charge": -0.91, "hydrogen_bonds_accepted": 0, "angle_from_the_leaving_atom": 108}, {"atoms": "Si2–O4", "group": "O(Si)", "length_ang": 1.638, "bond_order": 0.72, "charge": -1.02, "hydrogen_bonds_accepted": 0, "angle_from_the_leaving_atom": 112}, {"atoms": "Si2–O6", "group": "O(Si)", "length_ang": 1.639, "bond_order": 0.72, "charge": -1.02, "hydrogen_bonds_accepted": 0, "angle_from_the_leaving_atom": 110}], "highest_filled_eV": -10.955, "lowest_empty_eV": 0.766, "imaginary_modes_counted_as_real_per_cm": ["15i"]}, "etchant_with_its_waters": {"molecules": "C₄H₁₂N⁺ + OH⁻ + 3 H₂O", "highest_filled_eV": -9.823}}, "mechanism": "associative: the centre takes a new group, and the bond breaks afterwards", "lowest_path_found": [{"point": "the reactants' complex", "molecules": "Si₃CH₉O₃⁻ + C₄H₁₂N⁺ + 4 H₂O", "free_energy_at_25_C_kJ_per_mol": {"ωB97M-V": -18.6, "PBE0-D3(BJ)": -19.3, "r²SCAN-D4": -19.8, "LC-ωPBE-D3(BJ)": -17.0, "ωB97M-V in C-PCM": -21.3}, "energy_without_thermal_terms_by_ωB97M-V_kJ_per_mol": -88.1, "centre": "Si2", "centre's_charge": 1.78, "centre's_neighbours": [{"atoms": "Si2–C7", "group": "CH₃, which leaves", "length_ang": 1.857, "bond_order": 0.77, "charge": -0.94}, {"atoms": "Si2–O1", "group": "O", "length_ang": 1.594, "bond_order": 0.94, "charge": -1.02, "hydrogen_bonds_accepted": 3, "angle_from_the_leaving_atom": 114}, {"atoms": "Si2–O3", "group": "O(Si)", "length_ang": 1.659, "bond_order": 0.67, "charge": -1.02, "hydrogen_bonds_accepted": 0, "angle_from_the_leaving_atom": 108}, {"atoms": "Si2–O5", "group": "O(Si)", "length_ang": 1.662, "bond_order": 0.67, "charge": -1.02, "hydrogen_bonds_accepted": 0, "angle_from_the_leaving_atom": 108}], "imaginary_modes_counted_as_real_per_cm": ["26i"]}, {"point": "saddle 1", "what": "Between the two ends of its descents, Si2–O8 forms.", "unstable_mode_per_cm": "125i", "that_mode_mostly_changes": ["Si2–O8"], "free_energy_at_25_C_kJ_per_mol": {"ωB97M-V": 48.6, "PBE0-D3(BJ)": 55.2, "r²SCAN-D4": 50.2, "LC-ωPBE-D3(BJ)": 55.3, "ωB97M-V in C-PCM": 40.5}, "energy_without_thermal_terms_by_ωB97M-V_kJ_per_mol": -26.1, "centre": "Si2", "centre's_charge": 1.79, "centre's_neighbours": [{"atoms": "Si2–C7", "group": "CH₃, which leaves", "length_ang": 1.856, "bond_order": 0.8, "charge": -0.91}, {"atoms": "Si2–O1", "group": "OH", "length_ang": 1.662, "bond_order": 0.74, "charge": -0.9, "hydrogen_bonds_accepted": 0, "angle_from_the_leaving_atom": 121}, {"atoms": "Si2–O3", "group": "O(Si)", "length_ang": 1.682, "bond_order": 0.64, "charge": -1.02, "hydrogen_bonds_accepted": 0, "angle_from_the_leaving_atom": 102}, {"atoms": "Si2–O5", "group": "O(Si)", "length_ang": 1.651, "bond_order": 0.69, "charge": -1.01, "hydrogen_bonds_accepted": 0, "angle_from_the_leaving_atom": 116}, {"atoms": "Si2–O8", "group": "OH", "length_ang": 2.464, "bond_order": 0.17, "charge": -0.91, "hydrogen_bonds_accepted": 2, "angle_from_the_leaving_atom": 82}]}, {"point": "intermediate 1", "what": "an adduct", "molecules": "Si₃CH₁₁O₄⁻ + C₄H₁₂N⁺ + 3 H₂O", "free_energy_at_25_C_kJ_per_mol": {"ωB97M-V": 21.8, "PBE0-D3(BJ)": 30.4, "r²SCAN-D4": 27.3, "LC-ωPBE-D3(BJ)": 26.1, "ωB97M-V in C-PCM": 13.5}, "energy_without_thermal_terms_by_ωB97M-V_kJ_per_mol": -58.2, "centre": "Si2", "centre's_charge": 1.75, "centre's_neighbours": [{"atoms": "Si2–C7", "group": "CH₃, which leaves", "length_ang": 1.878, "bond_order": 0.77, "charge": -0.91}, {"atoms": "Si2–O1", "group": "OH", "length_ang": 1.705, "bond_order": 0.68, "charge": -0.87, "hydrogen_bonds_accepted": 1, "angle_from_the_leaving_atom": 123}, {"atoms": "Si2–O3", "group": "O(Si)", "length_ang": 1.831, "bond_order": 0.48, "charge": -1.01, "hydrogen_bonds_accepted": 1, "angle_from_the_leaving_atom": 92}, {"atoms": "Si2–O5", "group": "O(Si)", "length_ang": 1.696, "bond_order": 0.64, "charge": -1.0, "hydrogen_bonds_accepted": 0, "angle_from_the_leaving_atom": 118}, {"atoms": "Si2–O8", "group": "OH", "length_ang": 1.797, "bond_order": 0.53, "charge": -0.89, "hydrogen_bonds_accepted": 1, "angle_from_the_leaving_atom": 92}]}, {"point": "saddle 2", "what": "Between the two ends of its descents, Si2–C7 breaks and H42 moves from O15 to C7.", "unstable_mode_per_cm": "437i", "that_mode_mostly_changes": ["C7–H42"], "free_energy_at_25_C_kJ_per_mol": {"ωB97M-V": 120.5, "PBE0-D3(BJ)": 127.5, "r²SCAN-D4": 121.7, "LC-ωPBE-D3(BJ)": 137.1, "ωB97M-V in C-PCM": 112.1}, "energy_without_thermal_terms_by_ωB97M-V_kJ_per_mol": 51.2, "centre": "Si2", "centre's_charge": 1.87, "centre's_neighbours": [{"atoms": "Si2–C7", "group": "CH₃, which leaves", "length_ang": 2.709, "bond_order": 0.2, "charge": -1.05}, {"atoms": "Si2–O1", "group": "OH", "length_ang": 1.663, "bond_order": 0.7, "charge": -0.88, "hydrogen_bonds_accepted": 1, "angle_from_the_leaving_atom": 79}, {"atoms": "Si2–O3", "group": "O(Si)", "length_ang": 1.661, "bond_order": 0.67, "charge": -1.02, "hydrogen_bonds_accepted": 0, "angle_from_the_leaving_atom": 170}, {"atoms": "Si2–O5", "group": "O(Si)", "length_ang": 1.642, "bond_order": 0.7, "charge": -1.01, "hydrogen_bonds_accepted": 0, "angle_from_the_leaving_atom": 88}, {"atoms": "Si2–O15", "group": "OH", "length_ang": 1.653, "bond_order": 0.72, "charge": -0.92, "hydrogen_bonds_accepted": 1, "angle_from_the_leaving_atom": 73}], "other_changing_bonds": [{"atoms": "C7–H42", "length_ang": 1.806, "bond_order": 0.16}, {"atoms": "O15–H42", "length_ang": 1.027, "bond_order": 0.65}]}, {"point": "the products' complex", "molecules": "Si₃H₇O₄⁻ + C₄H₁₂N⁺ + CH₄ + 3 H₂O", "free_energy_at_25_C_kJ_per_mol": {"ωB97M-V": -103.9, "PBE0-D3(BJ)": -96.3, "r²SCAN-D4": -106.9, "LC-ωPBE-D3(BJ)": -97.6, "ωB97M-V in C-PCM": -109.8}, "energy_without_thermal_terms_by_ωB97M-V_kJ_per_mol": -170.9, "centre": "Si2", "centre's_charge": 1.86, "centre's_neighbours": [{"atoms": "Si2–C7", "group": "CH₄, which leaves", "length_ang": 4.006, "bond_order": 0, "charge": -0.67}, {"atoms": "Si2–O1", "group": "OH", "length_ang": 1.649, "bond_order": 0.74, "charge": -0.94, "hydrogen_bonds_accepted": 0}, {"atoms": "Si2–O3", "group": "O(Si)", "length_ang": 1.653, "bond_order": 0.66, "charge": -1.02, "hydrogen_bonds_accepted": 0}, {"atoms": "Si2–O5", "group": "O(Si)", "length_ang": 1.654, "bond_order": 0.67, "charge": -1.02, "hydrogen_bonds_accepted": 0}, {"atoms": "Si2–O15", "group": "O", "length_ang": 1.582, "bond_order": 0.98, "charge": -1.08, "hydrogen_bonds_accepted": 2}]}], "barrier": {"at_25_C_kJ_per_mol": {"ωB97M-V": 139.1, "PBE0-D3(BJ)": 146.7, "r²SCAN-D4": 141.4, "LC-ωPBE-D3(BJ)": 154.1, "ωB97M-V in C-PCM": 133.4}, "range_over_the_methods_kJ_per_mol": 20.7, "that_range_as_percent_of_ωB97M-V's_barrier": 15, "by_ωB97M-V_it_runs": "from the reactants' complex to saddle 2", "its_parts_by_ωB97M-V_kJ_per_mol": {"energy_in_a_vacuum": 107.7, "the_continuum": 31.6, "zero_point_energy": -5.8, "thermal_enthalpy": -3.5, "minus_T_times_entropy": 9.1}, "the_same_rise_by_the_structures'_B3LYP-D4_kJ_per_mol": 175.0}, "rates": [{"celsius": 25, "barrier_by_ωB97M-V_kJ_per_mol": 139.1, "log10_of_the_rate_per_second_with_1_mol_per_L_of_etchant_with_its_parts_together": {"ωB97M-V": -11.6, "PBE0-D3(BJ)": -12.9, "r²SCAN-D4": -12.0, "LC-ωPBE-D3(BJ)": -14.2, "ωB97M-V in C-PCM": -10.6}}, {"celsius": 80, "barrier_by_ωB97M-V_kJ_per_mol": 140.0, "log10_of_the_rate_per_second_with_1_mol_per_L_of_etchant_with_its_parts_together": {"ωB97M-V": -7.8, "PBE0-D3(BJ)": -9.0, "r²SCAN-D4": -8.2, "LC-ωPBE-D3(BJ)": -10.1, "ωB97M-V in C-PCM": -7.0}}], "net_reaction": {"about": "That bond's reaction with the neutral reagent, between separate molecules in the continuum with no explicit water, each at 1 mol/L but for water, which is pure. Against eight measured equilibria, ωB97M-V's net reactions are 28 kJ/mol (109%) too favourable for the four in which HF replaces a borate's OH, and 6 (47%) off on average for the rest.", "smiles": "C[Si](O)(O[SiH3])O[SiH3] + O >> C + O[Si](O)(O[SiH3])O[SiH3]", "free_energy_at_25_C_kJ_per_mol": {"ωB97M-V": -96.2, "PBE0-D3(BJ)": -90.3, "r²SCAN-D4": -100.6, "LC-ωPBE-D3(BJ)": -90.8, "CCSD(T)": -98.0, "ωB97M-V in C-PCM": -104.9}, "energy_without_thermal_terms_by_ωB97M-V_kJ_per_mol": -86.4}, "starts_in_the_search": 7748, "doubts": ["Some of these results are doubtful; see the notes after them."], "series": ["Si–CH₃, with OH or OSiH₃ on the centre, in which what changes is the number of OSiH₃ groups on the centre", "Si(OSiH₃)₂(OH)–CH₃ with each etchant"], "structures_ang": {"the separate cluster": ["C -2.370 0.268 -0.592", "Si -0.568 0.614 -0.525", "O -0.275 1.961 -1.425", "O 0.326 -0.616 -1.134", "Si 1.053 -2.071 -0.889", "O -0.092 0.852 1.025", "Si 1.154 0.907 2.098", "H -2.609 -0.626 0.006", "H -2.947 1.116 -0.190", "H -2.694 0.088 -1.629", "H 0.640 2.259 -1.546", "H 2.512 -1.926 -1.109", "H 0.805 -2.539 0.496", "H 0.502 -3.053 -1.853", "H 1.724 2.275 2.136", "H 0.633 0.546 3.437", "H 2.209 -0.055 1.694"], "the reactants' complex": ["O -1.252 -1.354 0.545", "Si -1.285 -0.159 1.599", "O -1.602 1.301 0.877", "Si -2.455 2.183 -0.201", "O 0.219 0.048 2.275", "Si 1.082 1.012 3.279", "C -2.515 -0.391 2.970", "O 0.855 -2.837 0.029", "C 2.890 1.501 -2.481", "N 1.991 1.060 -1.367", "C 0.864 0.243 -1.925", "C 1.437 2.264 -0.666", "C 2.769 0.230 -0.391", "O -2.272 -1.397 -1.880", "O -2.619 -3.580 1.088", "O -0.244 -3.238 -2.533", "H -0.986 -2.601 -2.422", "H -3.910 2.101 0.088", "H -2.219 1.703 -1.586", "H -2.019 3.597 -0.102", "H 0.626 0.847 4.683", "H 2.510 0.628 3.183", "H 0.936 2.439 2.895", "H -2.495 0.457 3.674", "H -3.538 -0.472 2.564", "H -2.302 -1.312 3.536", "H 0.774 -3.617 0.597", "H 2.301 2.098 -3.187", "H 3.702 2.103 -2.056", "H 3.293 0.610 -2.977", "H 0.290 0.869 -2.618", "H 1.288 -0.621 -2.449", "H 0.231 -0.092 -1.098", "H 2.272 2.839 -0.249", "H 0.882 2.866 -1.395", "H 0.768 1.924 0.130", "H 3.166 -0.645 -0.917", "H 3.586 0.841 0.012", "H 2.093 -0.084 0.411", "H -1.902 -1.311 -0.948", "H -2.114 -0.536 -2.295", "H -3.259 -3.356 1.779", "H -2.126 -2.728 0.914", "H 0.075 -2.251 0.280", "H 0.218 -3.184 -1.666"], "saddle 1": ["O 1.836 -1.941 0.960", "Si 0.941 -0.825 0.115", "O 0.100 -1.902 -0.866", "Si -0.942 -3.152 -0.722", "O -0.319 -0.173 0.959", "Si -0.585 0.865 2.202", "C 1.750 0.291 -1.128", "O 2.257 0.550 1.679", "C -3.795 1.571 -2.853", "N -2.646 0.992 -2.085", "C -1.806 2.103 -1.530", "C -1.812 0.142 -2.996", "C -3.168 0.152 -0.957", "O 4.941 -1.609 3.560", "O 4.791 -0.076 1.117", "O 2.749 -0.109 4.102", "H 2.421 -1.522 1.608", "H -0.209 -4.436 -0.572", "H -1.838 -2.986 0.451", "H -1.772 -3.222 -1.950", "H -0.104 0.340 3.500", "H -0.041 2.221 1.954", "H -2.064 0.995 2.293", "H 1.575 1.348 -0.878", "H 2.839 0.129 -1.144", "H 1.355 0.102 -2.137", "H 2.206 1.501 1.515", "H -3.395 2.173 -3.677", "H -4.403 0.745 -3.242", "H -4.388 2.195 -2.174", "H -1.442 2.714 -2.364", "H -2.427 2.705 -0.856", "H -0.965 1.665 -0.983", "H -0.996 -0.297 -2.412", "H -2.448 -0.648 -3.411", "H -1.416 0.776 -3.798", "H -3.804 0.779 -0.322", "H -3.747 -0.677 -1.381", "H -2.314 -0.222 -0.383", "H 4.138 -1.096 3.845", "H 5.632 -1.368 4.194", "H 3.836 0.195 1.282", "H 5.005 -0.614 1.905", "H 2.504 0.197 3.146", "H 1.966 -0.570 4.434"], "intermediate 1": ["O -1.336 -0.095 -1.017", "Si 0.156 0.574 -1.501", "O -0.262 2.043 -0.491", "Si 0.755 2.937 0.419", "O 1.522 0.357 -0.519", "Si 2.923 -0.467 -0.716", "C 0.340 1.619 -3.051", "O 0.487 -0.944 -2.404", "C -0.422 -2.103 4.044", "N -0.062 -1.322 2.817", "C 1.306 -0.731 2.982", "C -1.058 -0.219 2.616", "C -0.074 -2.231 1.625", "O -3.008 -0.758 -3.154", "O -2.570 3.226 -1.281", "O -0.739 -1.334 -4.745", "H -1.807 0.487 -0.403", "H 2.010 3.299 -0.294", "H 0.055 4.210 0.753", "H 1.126 2.296 1.706", "H 2.741 -1.934 -0.574", "H 3.555 -0.187 -2.030", "H 3.848 -0.017 0.355", "H -0.654 1.976 -3.370", "H 0.790 1.077 -3.895", "H 0.945 2.515 -2.845", "H 0.291 -1.745 -1.898", "H -1.427 -2.522 3.907", "H 0.313 -2.907 4.173", "H -0.404 -1.426 4.905", "H 2.024 -1.548 3.114", "H 1.299 -0.078 3.862", "H 1.541 -0.153 2.083", "H -2.050 -0.665 2.481", "H -0.771 0.350 1.726", "H -1.044 0.426 3.502", "H 0.663 -3.026 1.787", "H -1.080 -2.653 1.520", "H 0.184 -1.643 0.739", "H -2.470 -0.525 -2.363", "H -2.325 -0.960 -3.829", "H -2.867 3.764 -0.533", "H -1.723 2.810 -0.972", "H -0.231 -1.168 -3.899", "H -0.488 -0.606 -5.333"], "saddle 2": ["O 0.121 -0.660 2.075", "Si -0.784 -1.672 1.116", "O 0.345 -2.866 0.874", "Si 1.250 -3.969 1.670", "O -1.959 -2.480 1.930", "Si -3.535 -2.361 2.376", "C -2.366 0.526 1.180", "O 3.156 -1.625 -1.022", "C -0.734 1.970 -2.031", "N 0.432 2.658 -1.386", "C -0.065 3.797 -0.547", "C 1.353 3.182 -2.446", "C 1.172 1.686 -0.517", "O 0.782 -1.428 -2.370", "O -1.124 -1.267 -0.450", "O 2.879 -0.511 1.529", "H -0.327 0.191 2.205", "H 2.487 -4.218 0.890", "H 0.505 -5.248 1.805", "H 1.617 -3.494 3.028", "H -3.697 -1.475 3.554", "H -3.970 -3.729 2.754", "H -4.390 -1.880 1.266", "H -1.714 1.416 1.311", "H -3.155 0.842 0.466", "H -2.886 0.388 2.147", "H 2.296 -1.589 -1.512", "H -0.355 1.137 -2.633", "H -1.258 2.696 -2.664", "H -1.396 1.599 -1.242", "H 0.797 4.290 -0.083", "H -0.735 3.394 0.222", "H -0.604 4.498 -1.195", "H 2.199 3.678 -1.957", "H 1.702 2.337 -3.051", "H 0.799 3.895 -3.068", "H 1.527 0.860 -1.142", "H 0.485 1.312 0.248", "H 2.017 2.207 -0.053", "H 3.329 -2.570 -0.893", "H 0.060 -1.364 -1.694", "H -1.717 -0.475 -0.176", "H 0.585 -2.232 -2.873", "H 1.921 -0.546 1.731", "H 2.956 -0.899 0.629"], "the products' complex": ["O -0.705 -1.871 -2.535", "Si -0.622 -1.043 -1.111", "O 0.280 0.318 -1.370", "Si 0.652 1.476 -2.466", "O -2.158 -0.471 -0.891", "Si -3.593 -0.767 -0.161", "C 3.268 -1.340 -2.024", "O 0.914 -4.258 -0.160", "C -0.927 3.249 3.104", "N -0.693 2.256 2.006", "C 0.717 2.377 1.511", "C -0.922 0.870 2.530", "C -1.641 2.528 0.877", "O 2.050 -1.038 1.463", "O -0.076 -1.870 0.122", "O 0.964 -4.015 -2.857", "H -0.063 -2.608 -2.684", "H 1.863 2.190 -1.998", "H -0.464 2.449 -2.589", "H 0.916 0.883 -3.800", "H -4.377 0.491 -0.145", "H -4.354 -1.802 -0.907", "H -3.394 -1.235 1.234", "H 3.444 -0.380 -1.518", "H 2.720 -1.164 -2.960", "H 4.231 -1.824 -2.244", "H 0.256 -4.896 0.153", "H -0.224 3.038 3.918", "H -0.759 4.256 2.704", "H -1.961 3.144 3.453", "H 1.398 2.178 2.347", "H 0.867 1.641 0.715", "H 0.864 3.394 1.130", "H -1.963 0.793 2.866", "H -0.724 0.153 1.727", "H -0.235 0.698 3.367", "H -2.666 2.442 1.255", "H -1.464 1.790 0.088", "H -1.454 3.542 0.503", "H 2.751 -0.959 0.801", "H 1.244 -1.324 0.937", "H 2.668 -1.989 -1.371", "H 0.492 -3.345 -0.026", "H 1.862 -3.753 -3.110", "H 1.016 -4.204 -1.882"]}, "notes_on_the_results": {"doubts": ["The structures' own method gives a barrier 36 kJ/mol higher, so ωB97M-V's own saddle may lie elsewhere."]}, "run_times": ["search by a learned potential (OrbMol-v2) plus a model of solvation (45 atoms): 1,511 s on 32 vCPUs (AMD EPYC).", "convergence of saddles, with the descents to their ends, by B3LYP-D4 in C-PCM water, in PySCF, 4 runs (45 atoms): 1,848 to 3,340 s each on 16 vCPUs (AMD EPYC).", "relaxation of the lowest candidates by B3LYP-D4 in C-PCM water, in PySCF, 3 runs (45 atoms): 1,131 to 1,456 s each on 16 vCPUs (AMD EPYC).", "vibrations by B3LYP-D4 in C-PCM water, in PySCF, 10 runs (45 atoms): 1,018 to 1,874 s each on 32 vCPUs (AMD EPYC, Intel Xeon).", "def2-TZVPD single points in PySCF, in four functionals in SMD water, and in ωB97M-V also in C-PCM and a vacuum, 6 runs (45 atoms): 1,086 to 1,434 s each on 16 vCPUs (AMD EPYC, Intel Xeon).", "search by a learned potential (OrbMol-v2) plus a model of solvation, 3 runs (15 to 28 atoms): 133 to 2,044 s each on 16 vCPUs (AMD EPYC).", "relaxation of the lowest candidates by B3LYP-D4 in C-PCM water, in PySCF, 2 runs (17 to 28 atoms): 146 to 419 s each on 8 vCPUs (AMD EPYC).", "vibrations by B3LYP-D4 in C-PCM water, in PySCF, 3 runs (15 to 28 atoms): 145 to 659 s each on 16 vCPUs (AMD EPYC).", "search by a learned potential (OrbMol-v2) plus a model of solvation, 2 runs (3 to 5 atoms): 10 to 12 s each on 4 vCPUs (AMD EPYC).", "relaxation of the lowest candidates by B3LYP-D4 in C-PCM water, in PySCF, 3 runs (3 to 15 atoms): 17 to 315 s each on 4 vCPUs (AMD EPYC, Intel Xeon).", "vibrations by B3LYP-D4 in C-PCM water, in PySCF, 2 runs (3 to 5 atoms): 7 to 10 s each on 4 vCPUs (AMD EPYC).", "def2-TZVPD single points in PySCF, in four functionals in SMD water, and in ωB97M-V also in C-PCM and a vacuum, 5 runs (3 to 28 atoms): 18 to 758 s each on 4 vCPUs (AMD EPYC)."]}